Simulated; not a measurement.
{"subject": "Segregation of O to the coincidence interface of Cu(111) with N-terminated WC-type TaN(0001)", "series": ["Guests at the coincidence interface of Cu(111) with N-terminated WC-type TaN(0001), in which the guest changes", "O at the interfaces of Cu (fcc), in which the other material or the faces that meet changes"], "method": "Plane-wave PAW r²SCAN, at a cutoff of 540 eV, with no spin–orbit coupling, zero-point energy or entropy. The periodic cell has 147 sites and one guest for every 0.66 nm² of the interface, 8.8 Å from its images. Its size is fixed, and its second interface, whose atoms are held, is 14.0 Å away across the Cu. The learned potential PET-MAD proposed forms at the interface from 62 starts. r²SCAN relaxed 8 of those forms, mostly the likeliest to be lowest. The perfect crystal, in a cell of 108 sites, was searched likewise. The starts had the guest both on sites and in holes, and an atom that it replaces goes to the perfect crystal. A guest beside a vacancy wasn't tried, and a large one may lie lower there. Nor was it tried on the sites of the TaN or inside that, where it may lie lower. Relaxations ran to 0.015 eV/Å, looser than the program's default, on 6 k-points with a Gaussian smearing of 0.25 eV. Each energy is a single point on 35 k-points, at a smearing of 0.15 eV, with a search for lower electronic states, extrapolated to no smearing. In those the program solves a few k-points and interpolates to the rest, which isn't its default, and the search's trials take a coarser mesh. The other cells' meshes are about as dense. The other methods are such single points on r²SCAN's lowest structures, scaled to their own volume of Cu: PBEsol (510 eV, lengths × 0.9964) and RPBE (510 eV, lengths × 1.0269). Neighbours are an element's atoms up to 1.25 times as far as its nearest. A segregation energy is a form's energy less that of the guest's lowest form in the perfect crystal, so a negative one means that the interface binds it. Whether the guest would dissolve or precipitate isn't tested.", "known_errors": "In our tests on 6 cases at interfaces, twice the area moved the lowest segregation energy by 0.04 eV on average (8% of the mean size, and at most 0.11 eV), and the change in the work of separation by 0.07 eV on average (8% of the mean size, and at most 0.18 eV). Harder searches on other potentials found a form over 0.05 eV lower, in the bulk or at the interface, in none of 20 random cases, and on the faces in 4 of 20. None of those tests had a compound wire or SiO2. ", "lab_check": "Too few measurements could be compared to pass or fail our segregation energies at interfaces. Against the only one, a loosely measured enthalpy at Al's interface with Al₂O₃, r²SCAN bound the guest too weakly, by 57% of the measured size.", "clean_interface": {"method": "r²SCAN", "surface_cells_of_wire_and_partner": [4, 3], "angle_between_their_shortest_lattice_vectors_deg": 30.0, "wire_strain_percent": 0, "partner_principal_strains_percent": [-0.6, -0.6], "wire_thickness_A": 14.0, "partner_thickness_A": 9.9, "wire_atoms_in_a_full_layer": 12, "wire_atoms_added_at_the_interface": 0, "wires_outer_layers": [{"atoms": 12, "spacing_from_the_partners_first_layer_A": 1.65}], "pairs_across_the_interface": {"Cu-N": {"shortest_A": 1.88, "within_2.44_A": {"pairs_per_nm2": 31.6, "mean_A": 2.1}}, "Cu-Ta": {"shortest_A": 2.92, "within_3.62_A": {"pairs_per_nm2": 40.6, "mean_A": 3.34}}}, "work_of_parting_one_layer_within_the_wire_J_m2": 3.32, "found_by": "learned potentials' searches over translations and the number of the wire's atoms, with the lowest forms relaxed in r²SCAN. The orientation and termination were chosen, and the interface was kept sharp."}, "in_the_perfect_crystal": [{"form": "interstitial", "r²SCAN": {"nearest_site_of_the_clean_cell_A": 1.79, "guest_to_neighbours_A": {"Cu": [1.96, 1.96, 1.96, 1.96, 1.97, 1.97]}, "guest_Voronoi_volume_A3": 7.6, "largest_move_of_the_host_A": 0.18, "guest_Bader_charge_e": -1.17}}, {"form": "in place of Cu", "r²SCAN": {"site_without_the_guest": {"neighbours": "12 Cu at a mean 2.53 Å", "Voronoi_volume_A3": 11.4}, "guest_off_that_site_A": 0.98, "guest_to_neighbours_A": {"Cu": [2.0, 2.0, 2.0, 2.01]}, "guest_Voronoi_volume_A3": 10.8, "largest_move_of_the_host_A": 0.07, "guest_Bader_charge_e": -1.06, "above_the_lowest_eV": 0.28}}], "at_the_interface": [{"form": "off its site, 1.7 Å from the plane, with one Cu site left empty 1.7 Å away", "such_places_per_nm2": 13.55, "r²SCAN": {"site_without_the_guest": {"neighbours": "2 N at a mean 2.13 Å, 9 Cu at a mean 2.54 Å and 3 Ta at a mean 3.39 Å", "Voronoi_volume_A3": 10.9}, "guest_off_that_site_A": 1.69, "guest_to_neighbours_A": {"Cu": [1.93, 1.93, 1.96, 1.96, 2.02], "N": [2.65]}, "guest_Voronoi_volume_A3": 9.8, "largest_move_of_the_host_A": 0.18, "guest_Bader_charge_e": -1.11, "segregation_energy_eV": -0.26}}, {"form": "interstitial, 1.8 Å from the plane", "such_places_per_nm2": 4.52, "r²SCAN": {"nearest_site_of_the_clean_cell_A": 1.75, "guest_to_neighbours_A": {"Cu": [1.95, 1.96, 1.96, 2.02, 2.02, 2.02], "N": [2.64]}, "guest_Voronoi_volume_A3": 7.8, "largest_move_of_the_host_A": 0.2, "guest_Bader_charge_e": -1.15, "segregation_energy_eV": -0.07}}, {"form": "in place of Cu, 1.7 Å from the plane (the tightest site)", "such_places_per_nm2": 4.52, "r²SCAN": {"site_without_the_guest": {"neighbours": "1 N at a mean 1.88 Å and 9 Cu at a mean 2.50 Å", "Voronoi_volume_A3": 10.5}, "guest_off_that_site_A": 0.69, "guest_to_neighbours_A": {"Cu": [1.94, 1.94, 1.94], "N": [2.61]}, "guest_Voronoi_volume_A3": 10.2, "largest_move_of_the_host_A": 0.06, "guest_Bader_charge_e": -1.02, "segregation_energy_eV": 0.03}}, {"form": "in place of Cu, 2.8 Å from the plane", "such_places_per_nm2": 13.55, "r²SCAN": {"site_without_the_guest": {"neighbours": "12 Cu at a mean 2.53 Å", "Voronoi_volume_A3": 11.4}, "guest_off_that_site_A": 0.89, "guest_to_neighbours_A": {"Cu": [1.87, 1.95, 1.96]}, "guest_Voronoi_volume_A3": 10.8, "largest_move_of_the_host_A": 0.18, "guest_Bader_charge_e": -1.04, "segregation_energy_eV": 0.15}}, {"form": "interstitial, 1.8 Å from the plane", "such_places_per_nm2": 13.55, "r²SCAN": {"nearest_site_of_the_clean_cell_A": 1.67, "guest_to_neighbours_A": {"Cu": [1.94, 1.94, 1.95, 1.96, 1.98, 2.1]}, "guest_Voronoi_volume_A3": 7.8, "largest_move_of_the_host_A": 0.27, "guest_Bader_charge_e": -1.16, "segregation_energy_eV": 0.18}}, {"form": "in place of Cu, 3.5 Å from the plane (the roomiest site)", "such_places_per_nm2": 4.52, "r²SCAN": {"site_without_the_guest": {"neighbours": "12 Cu at a mean 2.54 Å", "Voronoi_volume_A3": 11.5}, "guest_off_that_site_A": 1.11, "guest_to_neighbours_A": {"Cu": [1.96, 1.98, 1.99, 2.0]}, "guest_Voronoi_volume_A3": 10.8, "largest_move_of_the_host_A": 0.1, "guest_Bader_charge_e": -1.06, "segregation_energy_eV": 0.41}}], "lowest_form": {"segregation_energy_eV": {"r²SCAN": -0.26, "RPBE": -0.45}, "agreement": "The methods agree on the sign. In r²SCAN and RPBE the interface binds the guest. They span 0.19 eV, or 42% of the largest."}, "cohesion": {"method": "The cell is parted between its two materials by 13 Å of vacuum, with a dipole correction, and relaxed. The change in the work of separation is the guest's energy on the faces less that in its lowest form at the interface (Rice and Wang's measure), so a positive one strengthens it and a negative one embrittles it. This is ideal brittle parting, with no plasticity, and it matters only as far as the guest gathers there. r²SCAN relaxed 6 forms on the faces, all but one from the potential. The two materials stay joined at the cell's second interface.", "lab_check": "This sort missed its lab check, of the sign of a guest's effect on adhesion. With the guest in the lowest form that counted on either face, r²SCAN (in some cases r²SCAN+rVV10) had the right sign in 12 of 13 cases where it lowers a measured adhesion, and in 6 of 11 where it raises one (3 of 11 before we found values on oxides' faces unsound, and stopped counting them). With the guest kept on the wire's face those were 9 of 13 and 9 of 11. Most of the measurements are loose, and a bare face can be far more reactive than a real one.", "doubts": ["Some of these results are doubtful; see the notes after them."], "with_the_guest_on_the_face_of_the_wire": {"form": "added, 1.2 Å beyond the outermost plane of the face of Cu", "r²SCAN": {"guest_to_neighbours_A": {"Cu": [1.87, 1.87, 1.87]}, "largest_move_of_the_host_A": 0.13, "guest_Bader_charge_e": -1.01, "change_in_work_function_eV": 0.29, "segregation_energy_eV": -1.88}, "change_in_work_of_separation_eV_per_guest": {"r²SCAN": -1.62, "RPBE": -1.39}, "at_this_coverage": {"r²SCAN": {"J_m2": -0.39, "percent_of_the_clean_work": -16.4}}, "agreement": "The methods agree on the sign. In r²SCAN and RPBE it lowers the work of this parting, which isn't the easiest. They span 0.23 eV, or 14% of the largest."}, "with_the_guest_on_the_face_of_the_other_material": {"form": "added, on an atom of Ta that has come out through the N layer of the face of TaN", "r²SCAN": {"guest_to_neighbours_A": {"Ta": [1.73]}, "largest_move_of_the_host_A": 0.16, "guest_Bader_charge_e": -0.95, "change_in_work_function_eV": 2.87, "segregation_energy_eV": -3.69}, "change_in_work_of_separation_eV_per_guest": {"r²SCAN": -3.43, "RPBE": -3.59}, "at_this_coverage": {"r²SCAN": {"J_m2": -0.83, "percent_of_the_clean_work": -34.8}}, "agreement": "The methods agree on the sign. In r²SCAN and RPBE it lowers the work of separation of the interface. They span 0.16 eV, or 4% of the largest."}, "notes_on_the_results": {"doubts": ["Relaxed again without the guest, the host of the form on the TaN ends in another form, 0.75 eV below the clean parted cell in r²SCAN. The guest's energies there count from that host. If it takes that form only once the guest has gone, they're too high by as much.", "In r²SCAN, on the faces, the cell without the guest is magnetic, which may be an artefact.", "So its faces are metastable, and the value of a guest that disturbs them is unsure by up to about 1.1 eV."]}}, "structure": {"about": "The lowest form at the interface, relaxed in r²SCAN, in Å, from the guest outwards. The interface is normal to z.", "cell": [[7.585, 4.379, 0.0], [-7.585, 4.379, 0.0], [0.0, 0.0, 23.935]], "atoms": "O 0.00 0.00 0.00; Cu -1.34 0.81 1.12; Cu -0.10 -1.56 1.14; Cu 1.26 -0.80 -1.27; Cu -0.06 1.50 -1.26; Cu -1.39 -0.79 -1.22; N -0.07 -0.08 2.65; Cu 2.42 -1.48 0.76; Cu -0.10 2.90 0.76; Cu 2.47 1.44 -1.12; Cu -2.63 -1.52 0.77; Cu -0.07 -2.97 -1.09; Cu -2.62 1.43 -1.09; Cu -0.07 -0.04 -3.27; Cu 2.35 2.80 0.99; N 2.50 1.42 2.55; Cu 3.64 0.73 0.99; N -2.58 1.41 2.53; N -0.06 2.87 2.63; N -0.06 -2.96 2.54; N 2.47 -1.50 2.63; Cu 3.73 -0.74 -1.16; N -2.58 -1.51 2.65; Cu 1.21 3.63 -1.16; Cu -3.86 0.62 0.96; Cu 1.22 2.16 -3.24; Cu 2.48 -0.02 -3.25; Ta 1.62 -0.03 3.76; Cu -1.35 2.16 -3.24; Cu 1.20 -2.25 -3.23; Cu -3.90 -0.77 -1.15; Cu -1.33 -2.24 -3.22; Cu -2.61 -0.03 -3.22; Ta -0.90 1.41 3.82; Ta -0.91 -1.51 3.84; Ta 1.63 2.86 3.78; Ta 1.63 -2.97 3.79; Ta -3.44 -0.05 3.80; Cu 4.88 -1.47 0.96; Cu 4.98 1.40 -1.16; N -0.06 -0.05 5.31; Cu 3.73 2.15 -3.23; Cu 3.73 -2.22 -3.22; Cu -5.11 1.41 -1.16; Cu 1.20 0.69 -5.29; Cu -0.06 -1.50 -5.29; Cu -1.34 0.69 -5.29; N 5.00 -0.05 2.52; N -5.11 -0.05 2.52; Ta 4.16 1.40 3.79; Ta 4.16 -1.51 3.79; Cu 4.99 -0.04 -3.24; N 2.47 1.41 5.28; N -0.06 2.87 5.29; N 2.47 -1.51 5.28; Cu -0.06 2.88 -5.29; Cu 2.46 -1.50 -5.29; N -2.59 1.41 5.29; Cu -5.12 -0.04 -3.24; N -0.06 -2.97 5.29; Cu -2.59 -1.50 -5.29; N -2.59 -1.51 5.30; Cu 6.23 0.64 0.96; Cu 6.22 -0.76 -1.18; Cu -6.36 0.70 0.96; Cu 2.47 2.88 -5.29; Cu 3.73 0.69 -5.29; Cu -3.86 0.69 -5.28; Ta 1.63 -0.05 6.70; Ta -0.90 1.41 6.71; Ta -0.90 -1.51 6.71; N 5.00 -0.05 5.28; N -5.12 -0.05 5.28; Cu 4.99 -1.50 -5.29; Ta 1.63 2.87 6.70; Cu -0.07 1.41 -7.35; Cu 1.19 -0.77 -7.35; Ta 1.63 -2.97 6.70; Cu -1.32 -0.77 -7.35; Ta -3.43 -0.05 6.70; Ta 6.68 -0.05 3.79; Cu 2.46 1.42 -7.33; Cu -2.60 1.42 -7.33; Cu -0.07 -2.97 -7.33; Ta 4.15 1.41 6.70; Ta 4.15 -1.51 6.70; N -0.06 -0.05 8.12; Cu 7.52 -0.03 -3.22; Cu 6.26 0.69 -5.28; Cu 1.21 3.60 -7.35; Cu 3.73 -0.77 -7.35; Cu -6.39 0.68 -5.29; Cu -3.86 -0.77 -7.35; N 2.47 1.41 8.12; N -0.06 2.87 8.12; N 2.47 -1.51 8.11; N -2.59 1.41 8.12; N -0.06 -2.97 8.12; N -2.59 -1.51 8.12; Cu 4.99 1.41 -7.35; Cu -5.13 1.41 -7.35; Cu -0.06 -0.05 -9.46; Ta 6.68 -0.05 6.70; N 5.00 -0.05 8.12; N -5.12 -0.05 8.12; Cu 6.25 -0.77 -7.35; Cu 1.21 2.12 -9.39; Cu 2.48 -0.03 -9.39; Cu 1.18 -2.23 -9.39; Cu -1.35 2.15 -9.39; Cu -2.58 -0.03 -9.39; Ta 1.62 -0.05 9.61; Cu -1.32 -2.26 -9.39; Ta -0.91 1.41 9.61; Ta -0.90 -1.51 9.61; Ta 1.63 2.87 9.61; Ta 1.62 -2.97 9.61; Ta -3.43 -0.05 9.61; Cu 3.71 2.15 -9.39; Cu -0.05 4.35 -9.39; Cu -3.85 2.12 -9.39; Ta 4.15 1.41 9.61; Ta 4.16 -1.51 9.61; Cu 4.99 -0.05 -9.45; Cu -5.12 -0.05 -9.45; N -0.06 -0.05 10.87; N -0.06 2.87 10.76; N 2.47 -1.51 10.76; N -2.59 -1.51 10.76; N 2.47 1.41 10.87; N -2.59 1.41 10.87; N -0.06 -2.97 10.87; Cu 1.23 0.63 -11.51; Cu -1.30 0.73 -11.51; Cu -0.12 -1.51 -11.51; Cu -0.06 2.87 -11.30; Cu 2.47 -1.51 -11.30; Cu -2.59 -1.51 -11.30; Ta 6.68 -0.05 9.61; N 5.00 -0.05 10.87; N -5.12 -0.05 10.87; Cu 2.41 2.87 -11.51; Cu 3.76 0.73 -11.51; Cu 1.23 -3.65 -11.51; Cu -3.83 0.63 -11.51; Cu 4.94 -1.51 -11.51; Cu 6.29 0.63 -11.51"}, "notes_on_the_results": {"doubts": ["In PBEsol, at the interface, there's no value. Another form or spin state lies over 0.05 eV below r²SCAN's lowest there, in that method."]}, "run_times": ["relaxations with the learned potential PET-MAD, which propose the guest's sites, 4 runs (108 to 147 atoms): 90 to 345 s each on 16 vCPUs (AMD EPYC, Intel Xeon).", "r²SCAN relaxation, 14 runs (108 to 148 atoms): 102 to 1,879 s each on 8 vCPUs (AMD EPYC, Intel Xeon).", "r²SCAN single point, with a search for lower electronic states, in the DFT code, 13 runs (108 to 148 atoms): 39 to 205 s each on one H200.", "PBEsol stresses of the perfect crystal, for its lattice, in the DFT code (1 atoms): 4 s on 16 vCPUs (AMD EPYC).", "PBEsol single point, with a search for lower electronic states, in the DFT code, 7 runs (108 to 148 atoms): 24 to 63 s each on one H200.", "RPBE stresses of the perfect crystal, for its lattice, in the DFT code (1 atoms): 5 s on 16 vCPUs (AMD EPYC).", "RPBE single point, with a search for lower electronic states, in the DFT code, 7 runs (108 to 148 atoms): 30 to 127 s each on one H200.", "r²SCAN relaxation, 6 runs (147 to 148 atoms): 21 to 47 s each on one H200.", "r²SCAN relaxation, 2 runs (147 to 148 atoms): 29 to 46 s each on one H100.", "r²SCAN single point, with a search for lower electronic states, in the DFT code, 2 runs (147 to 148 atoms): 110 to 208 s each on one H100.", "PBEsol single point, with a search for lower electronic states, in the DFT code (148 atoms): 1,870 s on 16 vCPUs (Intel Xeon).", "PBEsol single point, with a search for lower electronic states, in the DFT code (147 atoms): 971 s on 32 vCPUs (AMD EPYC).", "RPBE single point, with a search for lower electronic states, in the DFT code (148 atoms): 1,797 s on 16 vCPUs (Intel Xeon).", "RPBE single point, with a search for lower electronic states, in the DFT code (147 atoms): 1,807 s on 32 vCPUs (Intel Xeon)."]}